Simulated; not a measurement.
{"formula": "Mg2Au3Zn4", "space_group": "C2/m", "property": "optical response and colour of a metal", "method": {"name": "r²SCAN", "program": "dft", "known_error": "In our tests on 21 metals, its reflectance near 633 nm missed the measured one by 4 percentage points in the median, but by 19 to 28 in copper, TiN and AuAl₂, and in an earlier test by 38 in VN."}, "notes": ["The spectrum is that of independent particles, without local fields or spin–orbit coupling. The free electrons' damping isn't calculated, but taken as 0.1 eV. The transitions between bands are smeared by 0.1 eV, and their lifetimes, which would smooth peaks and dips, are left out.", "A reflectance is a flat surface's at normal incidence, and the colour is that of its mirror reflection in daylight. They and ε are means over polarisations. The film is free-standing and has that mean ε, and the sunlight is AM1.5G. The sphere is far smaller than the wavelength, and a value for a range is a mean over photon energy.", "r²SCAN puts the filled d bands of Au too high, so any transitions from them begin too low, in a true metal by some tenths of an eV.", "The lowest plasmon is taken as the first energy at which ε₁ rises through zero with an ε₂ under 2, or under 5 if that zero is sharp. The strongest peak of energy loss can lie far higher. Over 8 eV ε₁ often grazes zero, so the plasmon can be many eV wide, and another zero could have counted. Its energy hasn't been tested against measurement."], "structure": {"cell": {"a": 8.837, "b": 3.996, "c": 8.454, "beta": 106.57}, "sites": [["Mg", "4i", 0.34, 0, 0.773], ["Au", "2a", 0, 0, 0], ["Au", "4i", 0.3274, 0, 0.4218], ["Zn", "4i", 0.0002, 0, 0.6579], ["Zn", "4i", 0.3293, 0, 0.1044]], "relaxed_in": "r²SCAN", "starting_structure": "a calculated one from the Alexandria database"}, "values": {"unscreened_plasma_energy_of_free_electrons_eV": 6.84, "least_unscreened_plasma_energy_over_polarisations_eV": 6.12, "polarisation_of_plasmon_and_onset": "in the direction in which the crystal conducts best", "lowest_plasmon_eV": 11.14, "interband_onset_eV": null, "reflectance_percent": {"450 nm": 71, "550 nm": 75, "633 nm": 75, "650 nm": 75}, "permittivity_at_633_nm": {"ε1": -22, "ε2": 25}, "interband_ε2": {"0.5 eV": 58, "0.75 eV": 49, "1 eV": 47, "1.25 eV": 46, "1.5 eV": 39, "2 eV": 23, "3 eV": 10, "5 eV": 3.3}, "plasmonic_quality_−ε1/ε2_at_633_nm": 0.87, "colour_CIELAB": {"L*": 89, "a*": -1, "b*": 2, "C*": 3}, "sunlight_absorbed_by_an_opaque_piece_percent": 24, "daylight_through_a_10_nm_film_percent": 17, "width_of_hyperbolic_range_eV": 0.0, "absorption_of_a_small_sphere_in_water_um2_per_um3": {"400 to 700 nm": 12, "700 to 1350 nm": 2.7}, "mean_interband_ε2_from_800_to_2500_nm": 47}, "ground_state": {"method": "r²SCAN", "program": "dft", "energy_above_hull_meV_per_atom": 62, "magnetic_order": "none"}, "notes_on_the_results": {"notes": ["The free electrons' plasma energy is 6.84 eV (7.4 at 36° from c, 6.9 along b and 6.1 at 20° from a). The plasmon is given for light polarised in the direction in which the crystal conducts best. With the transitions between bands, the lowest plasmon lies at 11.14 eV, where that polarisation's ε₁ rises through zero and ε₂, with the free electrons' part, is 1.7.", "For light polarised in the direction in which the crystal conducts best, the ε₂ of the transitions between bands is already over 1 at 0.3 eV, the lowest energy that is looked at, so no onset is given. A clear window, in which it stays under 1 just above the plasmon, is looked for only where the plasmon lies under 5 eV.", "At 633 nm, depending on the polarisation, the reflectance runs from 72 to 78%, a contrast of 6 points.", "The absorption of a small sphere of it in water has no strong, clear peak between 0.5 and 5 eV, but rises to 161 μm² per μm³ by 5 eV. The sphere's plasmon needs ε₁ near −3.5 and a small ε₂."]}, "run_times": {"this_property": ["r²SCAN single point with independent-particle optics (9 atoms, 480 k-points, 240-point k-mesh for the optics, 108 bands, k·p interpolation between the k-points): 40 s on 16 vCPUs (AMD EPYC)."]}}